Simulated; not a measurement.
{"property": "how strain changes a hop's barrier", "host": "zinc-blende ZnS", "formula": "ZnS", "defect": "an interstitial Cu", "symbol": "Cu_i", "method": "Plane-wave PAW DFT, in a supercell of 256 sites with one k-point away from Γ, Gaussian smearing of 0.01 eV and no symmetry, at 0 K and without vibrations, dispersion or spin–orbit coupling. The starts are the lowest form and the highest saddle of the lowest path for long-range travel that a search with elastic bands had found in r²SCAN, without strain and with an older build. r²SCAN relaxed the atoms to 0.005 eV/Å without strain, and to 0.01 at each strain of the series. The saddle, to twice those forces, came from a minimum-mode search that tested its curvature and order once but not its ends, and was mostly followed by relaxations across that mode and our own Newton steps along it. HSE06 and PBEsol each moved the atoms again, without strain. Each method has its own lattice and elastic constants, and its cutoff's middle is 450 eV in r²SCAN, 390 eV in HSE06 and 390 eV in PBEsol. Each relaxed cell was searched for lower electronic states. A strained one starts from the unstrained structure and magnetic order, so another form may come lower under strain. Dipoles come from the stress less the perfect supercell's, averaged over the defect's own symmetry. Charged formation energies have Kumagai and Oba's correction, with r²SCAN's static permittivity and its slope in the strain. Their dipoles take the band edge's own slope, in place of the program's estimated offset. A barrier is a plain difference of energies.", "known_error": "This kind missed its check against measurements. The main methods missed five measured migration volumes, all small, by 93% of their mean size on average. Only one was in a host with a gap, germanium, where r²SCAN has the right sign but over twice the size. No saddle's anisotropy was checked. A migration volume can depend on the supercell's size, mostly in oxides and Ge. In r²SCAN a larger supercell changed 13 of 77 migration volumes by over 10% and 0.5 Å³, with a median of 19% among those. Ten of them were among the 32 in oxides, and two among the five in Ge.", "definitions": "Strain and stress are positive in tension. The conventional cell's a lies along x and its b in the plane of x and y, and tensors are listed as xx, yy, zz, yz, xz and xy. The elastic dipole is minus the formation energy's slope in the strain, with the atoms' chemical potentials fixed. The relaxation volume is that energy's slope in the pressure, where 1 Å³ is 6.24 meV/GPa. It's the crystal's change of volume at a fixed number of sites. An atom's listed neighbours are only its nearest, and may leave out bonds that are over about a tenth longer. A charged defect's values depend on where its electrons go, and have the Fermi level tied to the valence band's top unless they name the conduction band. Where a strain splits either edge, dipoles and slopes take its mean. The barrier is the saddle's energy over the lowest form's, which needn't lie beside it, and leaves out the defect's formation. The migration dipole is the saddle's less the mean over the lowest form's orientations, and a positive migration volume means that pressure raises the barrier. Under biaxial strain the crystal is a film on the named plane with a free face, and under uniaxial stress a bar along the named direction with free sides, both by linear elasticity. Slopes are for the printed orientation under each equivalent plane or direction. The series takes at each sign the one that lowers the energy most, as if the defect could turn, and does so for the form and the saddle separately, so it gives the easiest copy of this hop, which needn't be enough for long-range travel. The barrier's slopes hold only while a strain splits the lowest form's orientations by less than kT.", "notes": ["This charge needn't be the stable one at a given Fermi level.", "In HSE06 a first try at the saddle didn't finish, so its limits on the forces are 2.5 times the usual ones."], "host_crystal": {"space_group": "F-43m", "a_b_c_Å": {"r²SCAN": [5.39, 5.39, 5.39], "HSE06": [5.425, 5.425, 5.425], "PBEsol": [5.357, 5.357, 5.357]}, "volume_per_atom_Å3": {"r²SCAN": 19.58, "HSE06": 19.96, "PBEsol": 19.21}, "bulk_modulus_GPa": {"r²SCAN": 79, "HSE06": 75, "PBEsol": 79}, "elastic_constants_in_r²SCAN_GPa": {"C11": 107, "C12": 64, "C44": 50}, "band_gap_eV": {"r²SCAN": 2.71, "HSE06": 3.28, "PBEsol": 2.09}, "gap_under_pressure_meV_per_GPa": {"r²SCAN": 58.5, "HSE06": 63.2, "PBEsol": 54.6}}, "lowest_form": {"charge": 1, "net_spin_μB": 0, "structure_in_r²SCAN": {"point_group_within_0.04_Å": "-43m", "in_words": "One Cu lies between the sites, with 4 S at 2.36 Å and 6 Zn at 2.79 Å.", "nearest_atoms_Å": ["Cu 0.00 0.00 0.00", "S 1.36 1.36 -1.36", "S -1.36 -1.36 -1.36", "S 1.36 -1.36 1.36", "S -1.36 1.36 1.36", "Zn 0.00 0.00 -2.79", "Zn 0.00 0.00 2.79", "Zn 0.00 -2.79 0.00", "Zn -2.79 0.00 0.00", "Zn 0.00 2.79 0.00", "Zn 2.79 0.00 0.00"]}, "Bader_charges_and_volumes_in_r²SCAN": "Cu +0.48 e and 12.3 Å³; the perfect host's S -0.97 e and 26.1 Å³; the perfect host's Zn +0.97 e and 13.1 Å³", "elastic_dipole_eV": {"r²SCAN": [5.9, 5.9, 5.9, 0.0, 0.0, 0.0], "HSE06": [5.7, 5.7, 5.7, 0.0, 0.0, 0.0], "PBEsol": [5.6, 5.6, 5.6, 0.0, 0.0, 0.0]}, "relaxation_volume_Å3": {"r²SCAN": 11.9, "HSE06": 12.2, "PBEsol": 11.4}, "relaxation_volume_with_the_Fermi_level_at_the_conduction_band_Å3": {"r²SCAN": 21.3, "HSE06": 22.3, "PBEsol": 20.1}}, "saddle": {"charge": 1, "net_spin_μB": 0, "structure_in_r²SCAN": {"point_group_within_0.04_Å": "mm2", "in_words": "One Cu lies between the sites, with 4 Zn at 2.46 to 2.57 Å, 1 S at 2.50 Å, 4 S at 2.68 Å and 1 S at 2.87 Å.", "nearest_atoms_Å": ["Cu 0.00 0.00 0.00", "Zn 1.48 1.48 1.29", "Zn -1.48 -1.48 1.29", "S 0.00 0.00 2.50", "Zn 1.41 -1.41 -1.61", "Zn -1.41 1.41 -1.61", "S -0.01 -2.67 -0.16", "S 2.67 0.01 -0.16", "S -2.67 -0.01 -0.16", "S 0.01 2.67 -0.16", "S 0.00 0.00 -2.87"]}, "Bader_charges_and_volumes_in_r²SCAN": "Cu +0.49 e and 11.8 Å³", "elastic_dipole_eV": {"r²SCAN": [4.9, 4.9, 5.1, 0.0, 0.0, 0.6], "HSE06": [4.6, 4.6, 4.6, 0.0, 0.0, 0.1], "PBEsol": [4.8, 4.8, 4.9, 0.0, 0.0, 0.6]}, "relaxation_volume_Å3": {"r²SCAN": 10.1, "HSE06": 9.7, "PBEsol": 9.8}, "relaxation_volume_with_the_Fermi_level_at_the_conduction_band_Å3": {"r²SCAN": 19.5, "HSE06": 19.9, "PBEsol": 18.5}}, "hop": {"largest_moves_between_its_ends": "Cu by (-2.7, 2.7, 0.0) Å", "barrier_eV": {"r²SCAN": 0.49, "HSE06": 0.49, "PBEsol": 0.47}, "migration_dipole_eV": {"r²SCAN": [-0.9, -0.9, -0.8, 0.0, 0.0, 0.6], "HSE06": [-1.2, -1.2, -1.2, 0.0, 0.0, 0.1], "PBEsol": [-0.8, -0.8, -0.7, 0.0, 0.0, 0.6]}, "migration_volume_Å3": {"r²SCAN": -1.8, "HSE06": -2.5, "PBEsol": -1.6}, "slopes_of_the_barrier": {"meV_per_%_of_biaxial_strain": {"(0 0 1)": {"r²SCAN": 9, "HSE06": 10, "PBEsol": 9}, "(0 1 0), (1 0 0)": {"r²SCAN": 6, "HSE06": 9, "PBEsol": 5}}, "meV_per_%_of_strain_under_uniaxial_stress": {"[1 1 0]": {"r²SCAN": -1, "HSE06": 4, "PBEsol": -1}, "[1 -1 0]": {"r²SCAN": 10, "HSE06": 6, "PBEsol": 10}, "[1 0 -1], [0 1 1], [0 1 -1], [1 0 1]": {"r²SCAN": 3, "HSE06": 5, "PBEsol": 3}}}, "classical_rates_with_an_assumed_prefactor_of_1e13_per_s": {"at_400_°C": {"log10_of_hops_per_s": {"r²SCAN": 9.3, "HSE06": 9.3, "PBEsol": 9.5}, "factor_at_1_GPa_of_pressure": {"r²SCAN": 1.2, "HSE06": 1.3, "PBEsol": 1.2}, "range_of_the_methods_in_decades": 0.2}}}, "agreement_of_the_methods": "Each of the defect's volumes and slopes has 3 methods. Of the 8 that aren't close to zero, they agree on every sign, and their range is a median 10% of the largest size.", "series_in_r²SCAN": {"hydrostatic_pressure": {"volume_change_%": [-1.5, 0.0, 1.5], "pressure_GPa": [1.22, 0.0, -1.14], "lowest_form": {"mean_distance_from_Cu_to_its_4_nearest_S_Å": [2.35, 2.357, 2.363]}, "saddle": {"mean_distance_from_Cu_to_its_4_nearest_Zn_Å": [2.501, 2.512, 2.524]}, "barrier_eV": [0.48, 0.493, 0.506]}, "biaxial_strain_on_(0 0 1)_unless_another_is_named": {"strain_%": [-2.0, -1.0, 0.0, 1.0, 2.0], "stress_GPa": [-2.03, -0.98, 0.0, 0.92, 1.78], "volume_change_per_unit_strain": 0.8, "lowest_form": {"mean_distance_from_Cu_to_its_4_nearest_S_Å": [2.35, 2.354, 2.357, 2.36, 2.366]}, "saddle": {"plane": ["(0 0 1)", "(0 0 1)", null, "(0 1 0)", "(0 1 0)"], "mean_distance_from_Cu_to_its_4_nearest_Zn_Å": [2.503, 2.509, 2.512, 2.52, 2.529]}, "barrier_eV": [0.458, 0.479, 0.493, 0.492, 0.477]}, "uniaxial_stress_along_[1 1 0]_unless_another_is_named": {"strain_%": [-1.0, 0.0, 1.0], "stress_GPa": [-0.99, 0.0, 0.96], "volume_change_per_unit_strain": 0.41, "lowest_form": {"mean_distance_from_Cu_to_its_4_nearest_S_Å": [2.355, 2.357, 2.359]}, "saddle": {"direction": ["[1 -1 0]", null, "[1 1 0]"], "mean_distance_from_Cu_to_its_4_nearest_Zn_Å": [2.514, 2.512, 2.517]}, "barrier_eV": [0.48, 0.493, 0.491]}}, "run_times": ["r²SCAN relaxation and search for lower states of the perfect supercell, in the DFT code (256 atoms): 191 s on 32 vCPUs (AMD EPYC).", "r²SCAN relaxation and search for lower states, in the DFT code (257 atoms): 251 s on 32 vCPUs (Intel Xeon).", "r²SCAN relaxations and searches for lower states under strain of the perfect supercell, in the DFT code, 5 runs (256 atoms): 303 to 923 s each on 32 vCPUs (AMD EPYC, Intel Xeon).", "r²SCAN relaxations and searches for lower states under strain, in the DFT code (257 atoms): 1,960 s on 32 vCPUs (AMD EPYC).", "r²SCAN saddle search and search for lower states, in the DFT code (257 atoms): 584 s on 32 vCPUs (AMD EPYC).", "r²SCAN saddle searches and searches for lower states under strain, in the DFT code (257 atoms): 2,558 s on 32 vCPUs (Intel Xeon).", "HSE06 relaxation and search for lower states of the perfect supercell, in the DFT code (256 atoms): 50 s on one H200.", "HSE06 relaxation and search for lower states, in the DFT code (257 atoms): 61 s on one H100.", "HSE06 saddle search and search for lower states, in the DFT code, 2 runs (257 atoms): 66 to 144 s each on one H100.", "PBEsol relaxation and search for lower states of the perfect supercell, in the DFT code (256 atoms): 278 s on 16 vCPUs (Intel Xeon).", "PBEsol relaxation and search for lower states, in the DFT code (257 atoms): 634 s on 16 vCPUs (Intel Xeon).", "PBEsol saddle search and search for lower states, in the DFT code (257 atoms): 327 s on 16 vCPUs (Intel Xeon)."]}